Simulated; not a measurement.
{"formula": "BaLuCuFeO5", "space_group": "P4mm", "property": "relaxed structure and formation energy", "method": {"name": "r²SCAN+U (U = 2.5 eV on Fe)", "program": "dft", "known_error": "On oxides and halides with a U in our tests, it missed measured formation enthalpies by 0.03 eV per atom and volumes by 1% on average. Its competing phases and elements may have used any of our builds. Put on one zero, their energies agreed within 0.13 meV per atom in nine of ten, but about one magnetic run in fifty ended in another state."}, "notes": ["The hull is built from a list of measured and predicted phases of these elements, in the same method. Most of those were relaxed by a learned potential and then loosely by DFT, which in a few left the potential's cell as it was.", "The energies of the metals with a U, and of O₂, F₂ and Cl₂, each have a shift that is fitted to measured formation enthalpies.", "A label such as O1 counts that element's sites, in the structure's order.", "Our list of phases has no other structure of this formula, so none was compared.", "r²SCAN binds monovalent Cu in oxides too weakly against divalent Cu and the metal, by about 0.1 eV for each Cu atom in our test against measurement. So it makes Cu₂O unstable against CuO and Cu, though the real one is stable.", "Its gap is called direct or indirect in the zone of the magnetic cell, which is twice as large as the crystal's primitive cell and folds its bands.", "r²SCAN+U can choose the wrong magnetic order, or give one to a crystal that really has none."], "caution": "Some of these results are doubtful; see the notes after them.", "structure": {"cell": {"a": 3.834, "c": 7.784}, "sites": [["Ba", "1a", 0, 0, 0], ["Lu", "1a", 0, 0, 0.4647], ["Cu", "1b", 0.5, 0.5, 0.26], ["Fe", "1b", 0.5, 0.5, 0.7043], ["O", "1b", 0.5, 0.5, 0.9424], ["O", "2c", 0.5, 0, 0.2809], ["O", "2c", 0.5, 0, 0.6346]], "relaxed_in": "r²SCAN+U (U = 2.5 eV on Fe)", "before_relaxation": {"source": "a calculated one from the Materials Project", "space_group": "P4mm", "cell": {"a": 3.855, "c": 7.95}, "sites": [["Ba", "1a", 0, 0, 0], ["Lu", "1a", 0, 0, 0.4648], ["Cu", "1b", 0.5, 0.5, 0.2584], ["Fe", "1b", 0.5, 0.5, 0.7002], ["O", "1b", 0.5, 0.5, 0.9365], ["O", "2c", 0.5, 0, 0.281], ["O", "2c", 0.5, 0, 0.6262]]}}, "values": {"formation_energy_eV_per_atom": -2.465, "energy_above_hull_meV_per_atom": 2, "band_gap_eV": 0.46, "gap_is_direct": false, "least_direct_gap_eV": 1.33, "density_g_per_cm3": 7.43, "volume_Å3_per_atom": 12.71, "magnetic_order": "antiferromagnetic", "kind_of_order_is_decided_in_this_method": true, "net_moment_μB_per_formula_unit": 0.0, "dimensions_of_bonding": 3, "is_polar": true, "nearest_neighbours_Å": {"Fe–O": 1.85, "Cu–O": 1.92, "Lu–O": 2.33, "Ba–O": 2.75}, "neighbours": {"Ba": "12 O (4 at 2.75, 4 at 2.91 and 4 at 3.43 Å) and 4 Cu at 3.38 Å [distorted BaO₁₂ cuboctahedron]", "Lu": "8 O (4 at 2.33 and 4 at 2.39 Å) [LuO₈ cube]", "Cu": "5 O (4 at 1.92 and 1 at 2.47 Å)", "Fe": "5 O (1 at 1.85 and 4 at 1.99 Å) [FeO₅ square pyramid]", "O1": "1 Fe at 1.85 Å, 1 Cu at 2.47 Å and 4 Ba at 2.75 Å", "O2": "2 Cu at 1.92 Å (170° apart), 2 Lu at 2.39 Å and 2 Ba at 2.91 Å", "O3": "2 Fe at 1.99 Å (148° apart), 2 Lu at 2.33 Å and 2 Ba at 3.43 Å"}, "shortest_distances_of_other_pairs_Å": {"Lu–Cu": 3.14, "Lu–Fe": 3.29, "Cu–Fe": 3.46, "Ba–Fe": 3.56, "Ba–Lu": 3.62, "Ba–Ba": 3.83, "Lu–Lu": 3.83, "Cu–Cu": 3.83, "Fe–Fe": 3.83}, "lowest_mixture_of_other_formulas": [{"formula": "Ba2Fe2O5", "space_group": "P2_1/c", "share_of_atoms": 0.5, "formation_energy_eV_per_atom": -2.365, "structure_is_from": "the Materials Project"}, {"formula": "Lu2O3", "space_group": "Ia-3", "share_of_atoms": 0.278, "formation_energy_eV_per_atom": -3.949, "structure_is_from": "the Materials Project"}, {"formula": "CuO", "space_group": "C2/c", "share_of_atoms": 0.222, "formation_energy_eV_per_atom": -0.845, "structure_is_from": "the Materials Project"}], "energy_above_that_mixture_meV_per_atom": 2}, "measured": ["Measured: volume 12.58 Å³/atom (diffraction)."], "notes_on_the_results": {"notes": ["A learned potential took the relaxation's first steps, and DFT finished it. Its relaxation looked for no distortion of lower symmetry, except any that an order of spins or orbitals brings. A separate calculation of its harmonic phonons, in the same method, gave an imaginary mode. That may mean that the crystal would distort at 0 K, but in a metal or a magnet it can also be only an error of that calculation. These values are for the structure as given.", "Through its 12 O, Ba shares faces with 4 Ba, 2 Lu, 4 Cu and 4 Fe, and corners with 4 Ba and 8 Lu. Through its 8 O, Lu shares faces with 2 Ba, edges with 4 Lu, 4 Cu and 4 Fe, and corners with 8 Ba. Through its 5 O, Cu shares faces with 4 Ba, edges with 4 Lu, and corners with 4 Cu (Cu–O–Cu 170°) and 1 Fe. Through its 5 O, Fe shares faces with 4 Ba, edges with 4 Lu, and corners with 1 Cu and 4 Fe (Fe–O–Fe 148°).", "The formation energy is relative to bcc Ba, hcp Lu (ferromagnetic in r²SCAN, unlike the real metal; the moments lower that metal by about 25 meV per Lu atom), fcc Cu, Fe's fitted energy and O₂'s fitted energy.", "The relaxed crystal is itself among the listed phases, one from the Materials Project, and the Materials Project or the COD lists a sample in its space group.", "Occupations of the d shells' natural orbitals, out of 1 for each spin, with U = 2.5 eV on Fe: Fe, majority 1.00 × 3, 0.99, 0.98 and minority 0.26, 0.25, 0.16 × 2, 0.08.", "The crystal has moments on Cu, which has no U, and in our tests on such compounds the gap in r²SCAN+U was typically a third of HSE06's."]}, "run_times": {"relaxation_and_ground_state": ["r²SCAN+U single point, 17 runs: from 11 s (9 atoms, 72 k-points, spin-polarised) to 64 s (18 atoms, 108 k-points, spin-polarised, light settings) on 4 vCPUs, summing to 8.6 min.", "r²SCAN+U single point, 3 runs (18 atoms, spin-polarised): from 18 s (200 k-points) to 23 s (144 k-points, light settings) on 16 vCPUs (AMD EPYC), summing to 60 s.", "r²SCAN+U search for the lowest filling of the orbitals (9 atoms, 32 k-points, spin-polarised, light settings): 11 s on 4 vCPUs (AMD EPYC).", "r²SCAN+U relaxation, 2 runs (spin-polarised): 15 s (18 atoms, 100 k-points, 6 steps) and 21 s (9 atoms, 300 k-points, 7 steps) on 16 vCPUs (AMD EPYC).", "r²SCAN+U single point with band energies, 2 runs (18 atoms, 200 k-points, spin-polarised): 19 s (bands at 21 k-points) and 32 s (bands at 62 k-points) on 16 vCPUs (AMD EPYC).", "Together these used 74 vCPU-minutes."]}}